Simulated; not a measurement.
{"title": "Be dissolved in ZrB₂", "series": ["Be in conducting borides, oxides and phosphides, between the sites", "Be in conducting borides, oxides and phosphides, on a metal's site", "Be in conducting borides, oxides and phosphides, on a non-metal's site", "Guests in ZrB₂, between the sites", "Guests in ZrB₂, on the B site", "Guests in ZrB₂, on the Zr site"], "method": "Plane-wave PAW DFT in our DFT code, in a neutral periodic cell of the ideal crystal, of fixed size, at 0 K, with no zero-point energy or spin–orbit coupling. The learned potential PET-OMat-S 1.0 proposed starting structures, and gives none of the values. r²SCAN relaxed them with quicker settings: a 2×2×2 k-mesh, a smearing of 0.2 eV, coarser grids, larger cores for a host's late metals, and plane waves that fade out around 390 eV. r²SCAN's energies are single points at those structures, on a 5×5×5 mesh (interpolated from a coarser one) with that cutoff at 390 eV and a search for lower electronic and magnetic states, and are extrapolated from a smearing of 0.1 eV to none. PBEsol, RPBE and optB86b-vdW gave single points on the coarse mesh, with spin only where r²SCAN has moments and with those structures stretched to each one's own lattice, and take r²SCAN's correction for the mesh.", "definitions": "A solution energy is that of putting one guest atom in the crystal, and is positive where that costs energy. The guest comes from hexagonal close-packed Be. A removed host atom goes to a reservoir at either of two limits. Each is where the host meets that pure element (hexagonal close-packed Zr; α-rhombohedral B) or, if that comes first, where the other element's vacancies cost nothing. Each method has its own limits, which are named as in r²SCAN. These are outer bounds, which ignore antisites, the host's other compounds and any that the guest would form. A relaxation volume is by how much the defect would swell the crystal at a fixed shape (which the bulk modulus also assumes), from the cell's pressure. The strain energy is roughly what that swelling would take off the solution energy, and hasn't been taken off. A route's highest saddle includes the making of any vacancy, and so is its activation energy in equilibrium, along its easiest direction. Routes and sites that aren't listed aren't compared, and may be lower.", "known_errors": "These solution energies haven't been checked against measurements. Interstitials' barriers in compounds haven't been checked against measurements. In compounds, activation energies were on average 51% off the measured ones, and 9 of 10 were too high. That misses our mark for the values. In tests, a final mesh 1.6 times as dense moved 9 solution energies by 0.03 eV on average (0.9% of their size, and 0.06 eV at most). Cells of twice the size moved 15 solution energies by 0.05 eV on average (1.4% of their size, and 0.19 eV at most). VASP in our DFT code's place moved 9 solution energies by 0.01 eV on average (0.3% of their size, and 0.03 eV at most).", "doubts": ["Some of these results are doubtful; see the notes after them."], "host": {"name": "ZrB₂", "structure": "AlB₂ type", "space_group": "P6/mmm (191)", "r²SCAN lattice constants, Å": [3.168, 3.168, 3.551], "r²SCAN bulk modulus, GPa": 243, "supercell": "192 sites, at least 12.67 Å from their images", "formation energy, eV per atom": {"r²SCAN": -1.07, "PBEsol": -1.08, "RPBE": -1.0, "optB86b-vdW": -1.05}, "r²SCAN mean Bader charges, e": {"Zr": 1.65, "B": -0.83}, "r²SCAN chemical potentials, in eV from the pure elements'": {"Zr-rich": {"Zr": 0.0, "B": -1.6}, "B-rich": {"Zr": -3.2, "B": 0.0}}}, "sites": {"on the Zr site": {"solution energy, eV": {"against pure Zr": {"r²SCAN": 4.5, "PBEsol": 4.6, "RPBE": 4.25, "optB86b-vdW": 4.46}, "Zr-rich": {"r²SCAN": 4.5, "PBEsol": 4.6, "RPBE": 4.25, "optB86b-vdW": 4.46}, "B-rich": {"r²SCAN": 1.3, "PBEsol": 1.36, "RPBE": 1.26, "optB86b-vdW": 1.3}}, "agreement": "r²SCAN, PBEsol, RPBE and optB86b-vdW put its value against pure Zr from 4.25 to 4.60 eV, a spread of 8% of r²SCAN's value.", "in r²SCAN": {"guest's nearest atoms' distances, Å": {"B": [2.07, 2.07, 2.08, 2.08, 2.08, 2.08]}, "guest's Bader charge, e": 1.66, "guest's Bader volume, Å³": 2.5, "guest's moment, μB": 0.0, "relaxation volume, Å³": -4.1, "those distances in the perfect crystal, Å": {"B": [2.55, 2.55, 2.55, 2.55, 2.55, 2.55, 2.55, 2.55, 2.55, 2.55, 2.55, 2.55], "Zr": [3.17, 3.17, 3.17, 3.17, 3.17, 3.17]}, "guest's distance from the site, Å": 0.76, "largest move of a host atom, Å": 0.04, "strain energy of the fixed cell, eV": 0.01, "atoms around the guest (x y z from it, Å)": "B -1.56 -0.90 1.02; B 0.00 -1.80 1.02; B -1.56 0.91 1.02; B 1.57 -0.90 1.02; B 0.00 1.81 1.02; B 1.57 0.91 1.02; Zr 0.00 0.00 2.84; B -1.56 -0.90 -2.52; B 0.00 -1.80 -2.52; B -1.56 0.90 -2.52; B 0.00 1.80 -2.52; B 1.56 -0.90 -2.53; B 1.56 0.90 -2.53; Zr -1.56 -2.71 -0.76; Zr -3.13 0.00 -0.77; Zr 1.57 -2.71 -0.77; Zr -1.56 2.71 -0.77; Zr 1.57 2.71 -0.76; Zr 3.13 0.00 -0.76"}}, "on the B site": {"solution energy, eV": {"against pure B": {"r²SCAN": 0.85, "PBEsol": 0.97, "RPBE": 0.83, "optB86b-vdW": 0.89}, "Zr-rich": {"r²SCAN": -0.75, "PBEsol": -0.65, "RPBE": -0.67, "optB86b-vdW": -0.69}, "B-rich": {"r²SCAN": 0.85, "PBEsol": 0.97, "RPBE": 0.83, "optB86b-vdW": 0.89}}, "agreement": "r²SCAN, PBEsol, RPBE and optB86b-vdW put its value against pure B from 0.83 to 0.97 eV, a spread of 16% of r²SCAN's value.", "in r²SCAN": {"guest's nearest atoms' distances, Å": {"B": [1.9, 1.9, 1.9]}, "guest's Bader charge, e": 1.25, "guest's Bader volume, Å³": 2.9, "guest's moment, μB": 0.0, "relaxation volume, Å³": 3.7, "those distances in the perfect crystal, Å": {"B": [1.83, 1.83, 1.83]}, "guest's distance from the site, Å": 0.0, "largest move of a host atom, Å": 0.07, "strain energy of the fixed cell, eV": 0.01, "atoms around the guest (x y z from it, Å)": "B -1.65 0.95 0.00; B 1.65 0.95 0.00; B 0.00 -1.90 0.00; Zr 0.00 1.84 -1.78; Zr 1.59 -0.92 1.78; Zr 0.00 1.84 1.78; Zr -1.59 -0.92 1.78; Zr 1.59 -0.92 -1.78; Zr -1.59 -0.92 -1.78; B 3.18 0.01 0.00; B 1.60 2.75 0.00; B -1.60 2.75 0.00; B 1.58 -2.76 0.00; B -3.18 0.01 0.00; B -1.58 -2.76 0.00"}}, "added, as an interstitial": {"solution energy, eV": {"r²SCAN": 5.78, "PBEsol": 5.84, "RPBE": 5.55, "optB86b-vdW": 5.67}, "agreement": "r²SCAN, PBEsol, RPBE and optB86b-vdW put it from 5.55 to 5.84 eV, a spread of 5% of r²SCAN's value.", "in r²SCAN": {"form": "The guest is on a site of B, 0.08 Å from its centre. Empty or shared site: B (1.7 Å from the guest). An atom of B (2.0 Å from the guest) lies off the sites, 1.42 Å from an atom of B. An atom of B (2.0 Å from the guest) lies off the sites, 1.42 Å from an atom of B.", "guest's nearest atoms' distances, Å": {"B": [1.95, 1.95, 1.96, 1.96]}, "guest's moment, μB": 0.0, "relaxation volume, Å³": 16.3, "atoms around the guest (x y z from it, Å)": "B -0.04 1.95 0.00; B -1.71 -0.94 0.00; B 1.94 -0.30 0.00; B 1.23 -1.53 0.00; Zr -1.65 0.95 1.78; Zr -1.65 0.95 -1.78; Zr 1.55 1.05 -1.83; Zr 1.55 1.05 1.83; Zr -0.13 -1.87 1.83; Zr -0.13 -1.87 -1.83; B 1.54 2.84 0.00; B -1.69 -2.75 0.00; B -3.24 0.02 0.00; B -1.64 2.79 0.00; B 1.41 -3.06 0.00; B 3.35 0.31 0.00", "strain energy of the fixed cell, eV": 0.1}}}, "compared": {"Zr-rich": {"lowest of these sites": {"r²SCAN": "B site", "PBEsol": "B site", "RPBE": "B site", "optB86b-vdW": "B site"}, "each route's highest saddle over the guest on its lowest site, eV": {"as an interstitial": {"r²SCAN": 8.05, "PBEsol": 7.69, "RPBE": 7.68, "optB86b-vdW": 7.71}, "by Zr vacancies": {"r²SCAN": 14.76, "PBEsol": 15.39, "RPBE": 14.07, "optB86b-vdW": 14.81}}, "lowest of these routes": {"r²SCAN": "as an interstitial", "PBEsol": "as an interstitial", "RPBE": "as an interstitial", "optB86b-vdW": "as an interstitial"}}, "B-rich": {"lowest of these sites": {"r²SCAN": "B site", "PBEsol": "B site", "RPBE": "B site", "optB86b-vdW": "B site"}, "each route's highest saddle over the guest on its lowest site, eV": {"as an interstitial": {"r²SCAN": 6.45, "PBEsol": 6.07, "RPBE": 6.19, "optB86b-vdW": 6.13}, "by Zr vacancies": {"r²SCAN": 6.76, "PBEsol": 7.28, "RPBE": 6.6, "optB86b-vdW": 6.91}}, "lowest of these routes": {"r²SCAN": "as an interstitial", "PBEsol": "as an interstitial", "RPBE": "as an interstitial", "optB86b-vdW": "as an interstitial"}}}, "notes_on_the_results": {"doubts": ["The route as an interstitial has doubts, which its own record lists.", "The route by Zr vacancies has doubts, which its own record lists."]}, "run_times": ["r²SCAN relaxation of the perfect supercell, in our DFT code (192 atoms): 78 s on 16 vCPUs (AMD EPYC).", "r²SCAN single points at the full cutoff, on the fine mesh with a search for lower electronic states, and on the coarse mesh, in our DFT code (192 atoms): 706 s on 16 vCPUs (Intel Xeon).", "single points in PBEsol, RPBE, optB86b-vdW, in our DFT code (192 atoms): 275 s on 8 vCPUs (AMD EPYC).", "relaxations of a reference crystal or molecule in each functional, in our DFT code, 8 runs (2 to 36 atoms): 5 to 49 s each on 8 vCPUs (AMD EPYC).", "a search for single sites' forms with the learned potential PET-OMat-S 1.0, which only proposes structures, 2 runs (192 atoms): 140 to 191 s each on 4 vCPUs (AMD EPYC).", "r²SCAN relaxations of one site, in our DFT code, 2 runs (192 atoms): 116 to 141 s each on 8 vCPUs (AMD EPYC 9755).", "r²SCAN single points at the full cutoff, on the fine mesh with a search for lower electronic states, and on the coarse mesh, in our DFT code, 6 runs (192 to 193 atoms): 32 to 44 s each on one H100.", "single points in PBEsol, RPBE, optB86b-vdW, in our DFT code, 3 runs (192 to 193 atoms): 11 to 31 s each on one H100.", "a search for forms and paths with the learned potential PET-OMat-S 1.0, which only proposes structures (193 atoms): 2,200 s on 8 vCPUs (AMD EPYC).", "a stretch of the search for the lowest path, which is many r²SCAN relaxations and elastic bands, in our DFT code (193 atoms): 573 s on one H100."]}